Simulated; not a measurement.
{"property": "hyperfine couplings of a paramagnetic defect, as ESR and ENDOR would see them", "host": "wurtzite GaN", "formula": "GaN", "defect": "a vacancy of Ga", "symbol": "v_Ga", "charge": -1, "spin_S": "1", "method": "Every coupling is calculated by DFT, and not measured, in the plane-wave PAW program VASP 6.6.1 (a patched build), with the tensors as in Szász, Hornos, Marsman and Gali (Phys. Rev. B 88, 075202). Each is under its method's name: the screened hybrid HSE06; DD-PBE0, an unscreened hybrid with a share of 1/ε∞ = 0.184 of exact exchange (with ε∞ from r²SCAN in our DFT code); the meta-GGA r²SCAN; or the GGA PBEsol. With less exact exchange a trapped carrier tends to spread further. The cell has 156 sites, on r²SCAN's lattice from our DFT code, with the Γ point alone, a cutoff of 405 eV and the PAW files Ga_d_GW and N. The starting structure and the spin came from an earlier search over sites, shapes and spins, in r²SCAN and HSE06 in our DFT code. HSE06 relaxed it at that spin, aiming at forces under 0.05 eV/Å. Each method was then made self-consistent at that one structure and spin, from HSE06's orbitals. To show the one k-point's error, which is probably smaller in the hybrids, PBEsol was also run on a 2×2×2 Monkhorst–Pack mesh. The contact term includes VASP's perturbative term for the core's polarisation at N, which VASP finds with a GGA's potential in every method. It leaves out the frozen core's polarisation at Ga. No zero-field splitting is given, since this method can't give one for spins on heavier atoms or on separate anions. The calculation is scalar-relativistic, with no spin–orbit coupling, and so has no g shift and no orbital term. It has no vibrations either. Nuclear spins, moments and abundances are from EasySpin's table, after Stone (IAEA INDC(NDS)-0658 and 0650).", "lab_check": "For nuclei other than transition-metal guests' own, the method passed its check against 73 measured couplings of 45 centres: HSE06's median error in a coupling's size was 7%, with 65 within 30%. DD-PBE0's was 7%, r²SCAN's 10% and PBEsol's 19%. HSE06's median error in 16 measured quadrupole couplings' sizes was 8%, and 58 of 71 centres had the point group of their source's model. Signs weren't checked, and many of the measured values were read from abstracts or from others' tables. Another 8 measured centres have no finished calculation.", "known_error": "In tests in HSE06 on a few centres, the largest coupling of the atom with the most spin changed by up to 7% in a cell twice as large (5 centres, in SiC, AlN, Si₃N₄ and HfO₂), by up to 3% with a higher cutoff and finer grids (9 centres), and by under 1% when relaxed further (10). In the first two of those tests, weaker couplings changed by up to 11% and 6%. All of those were at the Γ point. For five more centres in smaller cells of InGaZnO₄, In₂O₃ and ZnO, three of them at a mean-value point, the higher cutoff and finer grids changed none by over 4%. In narrower gaps the spin reaches further, and the errors are larger: for Se⁺ in Si, in PBEsol, 512 sites on a mesh changed the nearest Si's coupling by about 20%, and a weaker one by over a factor of two. Each PAW file was tested on a few small radicals or free ions, against all-electron X2C in PySCF in the same functional, with the coupling's operator by our own code. Each isotope below has VASP's error in a for the worst test with s-like spin, and for the worst with pure p or d spin, whose a comes from polarisation alone, where there was such a test. Those errors are percentages of the all-electron HSE06 value, and a positive one lies on the side away from zero. With p or d spin, much of r²SCAN's and PBEsol's difference from HSE06 in a is this error in the core's treatment, so b and the atoms' spins compare the functionals more fairly. The field gradients weren't tested in that way. Quadrupole couplings of B, Zn, Ga, Ge and In may be somewhat off. Searching 61 defects again, with three times the random moves, found a lower state at 7 of their 183 stable charges (4%).", "definitions": "Couplings are for H = S·A·I, with the state's whole spin S, and include the sign of the isotope's magnetic moment. The isotropic part a is the contact term. The axial part b is half of the dipolar principal value of largest size, so an axial tensor has a + 2b along its axis and a − b across it. At g = 2, 28.0 MHz splits a line by 1 mT. Vzz is the electric field gradient's principal value of largest size, and η is |Vxx − Vyy|/|Vzz|. In the methods other than HSE06, b and Vzz are from the principal values whose axes lie nearest to HSE06's. An atom's spin is the net spin, in electrons, of all the space that is nearer to it than to any other atom, so a vacancy's is shared among its neighbours. The parts by angular momentum are those within its PAW sphere, which misses much of a diffuse orbital and can take in some of a neighbour's. Places are in Å from the defect's middle. They and the axes are in the Cartesian frame of the primitive cell below. A small v is a vacancy.", "structure_in_HSE06": {"in_words": "A 4-fold site of Ga is empty.", "atoms_as_element_x_y_z_spin": ["N 0.00 1.95 -0.69 0.06", "N 0.00 -0.03 2.07 0.06", "N -1.81 -1.04 -0.73 0.84", "N 1.81 -1.05 -0.73 0.84"]}, "spin_on_all_atoms_by_element": {"HSE06": {"Ga": -0.03, "N": 2.03}, "DD-PBE0": {"Ga": -0.02, "N": 2.02}, "r²SCAN": {"Ga": -0.04, "N": 2.04}, "PBEsol": {"Ga": 0.01, "N": 1.99}, "PBEsol on the mesh": {"Ga": 0.01, "N": 1.99}}, "isotopes": {"¹⁴N": {"I": "1", "γ/2π_MHz/T": 3.078, "Q_barn": 0.02044, "natural_abundance_percent": 99.632, "tests_on_radicals": {"with s-like spin": {"all_electron_a_in_HSE06_MHz": 127, "VASP's_error_percent": {"HSE06": 2, "r²SCAN": 13, "PBEsol": 5}}, "with pure p spin": {"all_electron_a_in_HSE06_MHz": 26.2, "VASP's_error_percent": {"HSE06": 6, "r²SCAN": 67, "PBEsol": 22}}, "VASP's_error_in_b_in_HSE06_percent": 3}}, "⁶⁹Ga": {"I": "3/2", "γ/2π_MHz/T": 10.248, "Q_barn": 0.171, "natural_abundance_percent": 60.108, "tests_on_radicals": {"with s-like spin": {"all_electron_a_in_HSE06_MHz": 1783, "VASP's_error_percent": {"HSE06": -1, "r²SCAN": -3, "PBEsol": 0}}, "with pure p spin": {"all_electron_a_in_HSE06_MHz": -310, "VASP's_error_percent": {"HSE06": 22, "r²SCAN": 31, "PBEsol": 5}}, "VASP's_error_in_b_in_HSE06_percent": -2}}}, "about_the_shells": "No symmetry was imposed on the runs. The approximate point group has those of the crystal's operations that keep the nearby atoms within 0.07 Å (0.2 Å in a flexible network, if its bonds match), and the main spins and their couplings within 15%, in HSE06 or on a mesh if one was run. Spins and tensors are averaged over it, since the supercell and its k-point often have less symmetry than the defect. Where they split like nuclei by more than that, the group found is too low. A shell is the nuclei of one element that lie about as far from the defect's middle and whose principal values match within about 5% of the largest, by symmetry or by chance. Its values are their mean, and its place, neighbours and axis are those of one of them. Only the defect's own atoms, those with the most spin and the most strongly coupled are given, and none that lies nearly as close to the defect's image in the next cell. The values are for one frozen structure, whose spin can be gathered on fewer atoms than ESR finds. A real centre that hops or tunnels between like distortions shows their average, and one on another of the host's sites may differ.", "approximate_point_group": "Cs", "shells": [{"nucleus": "¹⁴N", "count": 2, "role": "the one with the most spin in HSE06", "place_Å": "-1.81 -1.04 -0.73", "neighbours": "3 Ga at 1.92 to 1.93 Å", "spin_on_each_atom": {"HSE06": 0.841, "DD-PBE0": 0.806, "r²SCAN": 0.777, "PBEsol": 0.638, "PBEsol on the mesh": 0.634}, "spin_in_its_sphere_in_HSE06": {"s": 0.024, "p": 0.536}, "isotropic_a_MHz": {"HSE06": 18.7, "DD-PBE0": 17.0, "r²SCAN": 29.7, "PBEsol": 12.1, "PBEsol on the mesh": 12.1}, "core's_part_of_a_in_HSE06_MHz": -19.5, "axial_b_MHz": {"HSE06": 19.1, "DD-PBE0": 18.5, "r²SCAN": 18.0, "PBEsol": 14.4, "PBEsol on the mesh": 14.3}, "principal_values_in_HSE06_MHz": [56.9, -0.48, -0.34], "axis_of_b_in_HSE06": "0.81 0.49 0.33", "quadrupole_coupling_eQVzz/h_MHz": {"HSE06": 4.11, "DD-PBE0": 3.85, "r²SCAN": 3.55, "PBEsol": 2.33, "PBEsol on the mesh": 2.29}, "η_in_HSE06": 0.04}, {"nucleus": "⁶⁹Ga", "count": 4, "place_Å": "-1.58 -2.79 0.03", "from_the_nearest_atom_with_the_most_spin_Å": 1.92, "neighbours": "4 N at 1.92 to 1.95 Å", "spin_on_each_atom": {"HSE06": -0.005, "DD-PBE0": -0.004, "r²SCAN": -0.006, "PBEsol": -0.002, "PBEsol on the mesh": -0.002}, "spin_in_its_sphere_in_HSE06": {"s": -0.006, "p": -0.011, "d": 0.009}, "isotropic_a_MHz": {"HSE06": -51.0, "DD-PBE0": -48.4, "r²SCAN": -51.0, "PBEsol": -40.5, "PBEsol on the mesh": -39.3}, "axial_b_MHz": {"HSE06": 0.48, "DD-PBE0": 0.42, "r²SCAN": 0.5, "PBEsol": 0.41, "PBEsol on the mesh": 0.36}, "principal_values_in_HSE06_MHz": [-51.7, -51.2, -50.0], "axis_of_b_in_HSE06": "0.81 -0.26 0.53", "η_in_HSE06": 0.27}, {"nucleus": "⁶⁹Ga", "count": 2, "place_Å": "-1.58 -0.91 -2.64", "from_the_nearest_atom_with_the_most_spin_Å": 1.93, "neighbours": "4 N at 1.92 to 1.95 Å", "spin_on_each_atom": {"HSE06": -0.002, "DD-PBE0": -0.002, "r²SCAN": -0.004, "PBEsol": 0.0, "PBEsol on the mesh": 0.0}, "spin_in_its_sphere_in_HSE06": {"s": -0.005, "p": -0.011, "d": 0.01}, "isotropic_a_MHz": {"HSE06": -48.8, "DD-PBE0": -46.4, "r²SCAN": -49.7, "PBEsol": -39.2, "PBEsol on the mesh": -38.5}, "axial_b_MHz": {"HSE06": 1.68, "DD-PBE0": 1.63, "r²SCAN": 1.54, "PBEsol": 1.55, "PBEsol on the mesh": 1.54}, "principal_values_in_HSE06_MHz": [-51.2, -49.7, -45.5], "axis_of_b_in_HSE06": "0.72 0.41 -0.56", "quadrupole_coupling_eQVzz/h_MHz": {"HSE06": -10.2, "DD-PBE0": -10.1, "r²SCAN": -9.9, "PBEsol": -10.2, "PBEsol on the mesh": -10.2}, "η_in_HSE06": 0.96}, {"nucleus": "⁶⁹Ga", "count": 1, "place_Å": "0.00 1.85 -2.55", "from_the_nearest_atom_with_the_most_spin_Å": 3.87, "neighbours": "4 N at 1.86 to 1.97 Å", "spin_on_each_atom": {"HSE06": -0.002, "DD-PBE0": -0.002, "r²SCAN": -0.002, "PBEsol": -0.001, "PBEsol on the mesh": 0.0}, "spin_in_its_sphere_in_HSE06": {"s": -0.001, "p": -0.002, "d": 0.001}, "isotropic_a_MHz": {"HSE06": -6.83, "DD-PBE0": -8.24, "r²SCAN": -12.1, "PBEsol": -14.8, "PBEsol on the mesh": -15.3}, "axial_b_MHz": {"HSE06": 0.19, "DD-PBE0": 0.17, "r²SCAN": 0.16, "PBEsol": 0.01, "PBEsol on the mesh": -0.06}, "principal_values_in_HSE06_MHz": [-7.1, -6.93, -6.45], "axis_of_b_in_HSE06": "0.00 0.77 -0.64", "quadrupole_coupling_eQVzz/h_MHz": {"HSE06": -27.4, "DD-PBE0": -26.8, "r²SCAN": -25.7, "PBEsol": -24.5, "PBEsol on the mesh": -24.1}, "η_in_HSE06": 0.01}, {"nucleus": "¹⁴N", "count": 2, "place_Å": "0.00 -0.03 2.07", "from_the_nearest_atom_with_the_most_spin_Å": 3.48, "neighbours": "3 Ga at 1.86 to 1.87 Å", "spin_on_each_atom": {"HSE06": 0.064, "DD-PBE0": 0.082, "r²SCAN": 0.106, "PBEsol": 0.162, "PBEsol on the mesh": 0.171}, "spin_in_its_sphere_in_HSE06": {"s": 0.004, "p": 0.046}, "isotropic_a_MHz": {"HSE06": 3.81, "DD-PBE0": 4.06, "r²SCAN": 5.74, "PBEsol": 4.83, "PBEsol on the mesh": 5.14}, "core's_part_of_a_in_HSE06_MHz": -1.66, "axial_b_MHz": {"HSE06": 1.59, "DD-PBE0": 2.0, "r²SCAN": 2.5, "PBEsol": 3.52, "PBEsol on the mesh": 3.74}, "principal_values_in_HSE06_MHz": [6.98, 2.38, 2.06], "axis_of_b_in_HSE06": "0.00 0.23 0.97", "quadrupole_coupling_eQVzz/h_MHz": {"HSE06": -1.88, "DD-PBE0": -1.76, "r²SCAN": -1.58, "PBEsol": -1.22, "PBEsol on the mesh": -1.09}, "η_in_HSE06": 0.05}, {"nucleus": "⁶⁹Ga", "count": 1, "place_Å": "0.00 1.78 2.54", "from_the_nearest_atom_with_the_most_spin_Å": 4.68, "neighbours": "4 N at 1.87 to 2.01 Å", "spin_on_each_atom": {"HSE06": 0.001, "DD-PBE0": 0.001, "r²SCAN": 0.001, "PBEsol": 0.004, "PBEsol on the mesh": 0.003}, "spin_in_its_sphere_in_HSE06": {"s": -0.001, "d": 0.001}, "isotropic_a_MHz": {"HSE06": -5.81, "DD-PBE0": -6.81, "r²SCAN": -9.95, "PBEsol": -10.5, "PBEsol on the mesh": -10.8}, "axial_b_MHz": {"HSE06": 0.45, "DD-PBE0": 0.57, "r²SCAN": 0.67, "PBEsol": 1.07, "PBEsol on the mesh": 0.98}, "principal_values_in_HSE06_MHz": [-6.45, -6.07, -4.91], "axis_of_b_in_HSE06": "0.00 1.00 0.01", "quadrupole_coupling_eQVzz/h_MHz": {"HSE06": -27.6, "DD-PBE0": -27.0, "r²SCAN": -26.1, "PBEsol": -24.7, "PBEsol on the mesh": -24.7}, "η_in_HSE06": 0.43}, {"nucleus": "⁶⁹Ga", "count": 2, "place_Å": "-1.56 -0.91 2.58", "from_the_nearest_atom_with_the_most_spin_Å": 3.32, "neighbours": "4 N at 1.86 to 1.99 Å", "spin_on_each_atom": {"HSE06": -0.001, "DD-PBE0": -0.001, "r²SCAN": -0.002, "PBEsol": 0.0, "PBEsol on the mesh": 0.0}, "spin_in_its_sphere_in_HSE06": {"s": -0.001, "p": -0.001}, "isotropic_a_MHz": {"HSE06": -5.29, "DD-PBE0": -6.18, "r²SCAN": -8.81, "PBEsol": -10.5, "PBEsol on the mesh": -11.4}, "axial_b_MHz": {"HSE06": -0.17, "DD-PBE0": -0.21, "r²SCAN": -0.23, "PBEsol": -0.43, "PBEsol on the mesh": -0.46}, "principal_values_in_HSE06_MHz": [-5.64, -5.12, -5.11], "axis_of_b_in_HSE06": "-0.64 0.75 -0.17", "quadrupole_coupling_eQVzz/h_MHz": {"HSE06": -28.0, "DD-PBE0": -27.4, "r²SCAN": -26.5, "PBEsol": -25.3, "PBEsol on the mesh": -25.1}, "η_in_HSE06": 0.05}, {"nucleus": "⁶⁹Ga", "count": 2, "place_Å": "1.55 2.73 -0.01", "from_the_nearest_atom_with_the_most_spin_Å": 3.85, "neighbours": "4 N at 1.86 to 1.98 Å", "spin_on_each_atom": {"HSE06": 0.0, "DD-PBE0": 0.0, "r²SCAN": 0.0, "PBEsol": 0.002, "PBEsol on the mesh": 0.002}, "spin_in_its_sphere_in_HSE06": {"d": 0.001}, "isotropic_a_MHz": {"HSE06": -4.75, "DD-PBE0": -5.91, "r²SCAN": -9.29, "PBEsol": -11.2, "PBEsol on the mesh": -11.3}, "axial_b_MHz": {"HSE06": 0.32, "DD-PBE0": 0.42, "r²SCAN": 0.49, "PBEsol": 0.81, "PBEsol on the mesh": 0.73}, "principal_values_in_HSE06_MHz": [-5.29, -4.86, -4.1], "axis_of_b_in_HSE06": "0.83 0.35 0.43", "quadrupole_coupling_eQVzz/h_MHz": {"HSE06": -27.9, "DD-PBE0": -27.3, "r²SCAN": -26.2, "PBEsol": -24.8, "PBEsol on the mesh": -24.8}, "η_in_HSE06": 0.05}], "agreement_between_methods": {"about": "Each is against HSE06. The overlap is 1 − Σ|s − s′|/Σ(|s| + |s′|) over all atoms, and is 1 where their spins are the same. The counts and the mean are over the shells above that have a principal value of 5 MHz or more in HSE06, and the mean is of the changes' sizes, in the principal value whose axis lies nearest to that of HSE06's largest.", "DD-PBE0": {"overlap_of_the_atoms'_spins": 0.97, "shells_with_the_same_sign_of_a": "8 of 8", "same_strongest_shell": true, "mean_change_in_the_largest_principal_value_percent": 14}, "r²SCAN": {"overlap_of_the_atoms'_spins": 0.93, "shells_with_the_same_sign_of_a": "8 of 8", "same_strongest_shell": true, "mean_change_in_the_largest_principal_value_percent": 46}, "PBEsol": {"overlap_of_the_atoms'_spins": 0.8, "shells_with_the_same_sign_of_a": "8 of 8", "same_strongest_shell": false, "mean_change_in_the_largest_principal_value_percent": 71}}, "host_crystal": {"space_group": "P6_3mc", "primitive_cell_Å": ["3.1839 0.0000 0.0000", "-1.5920 2.7574 0.0000", "0.0000 0.0000 5.1846"], "supercell_matrix": [[3, -1, 1], [-2, -3, 2], [1, -2, -2]], "nearest_image_Å": 12.6}, "run_times": ["a rough start in PBEsol or PBEsol+U, an HSE06 relaxation, and the couplings in HSE06 and then in the three other methods, and in PBEsol on a mesh, in VASP (155 atoms): 6,290 s on 32 vCPUs (AMD EPYC)."]}